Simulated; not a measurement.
{"formula": "PbCo(SeO3)2", "space_group": "Pna2_1", "property": "a calculation that gave no result", "of": {"calculation": "magnetocrystalline anisotropy", "settings": {"functional": "r2SCAN", "self-consistent": false}}, "method": {"name": "magnetocrystalline anisotropy, for the crystal as relaxed in r²SCAN+U (U = 2.3 eV on Co)", "program": "dft"}, "notes": ["The remaining notes are on the crystal's structure and ground state.", "In our tests on oxides, the gap in r²SCAN with a U missed measured ones by 0.5 eV on average, and was about as often too wide as too narrow.", "With spin–orbit coupling a gap in r²SCAN+U is usually too narrow, so it needn't be nearer the real one than the gap without.", "r²SCAN+U can choose the wrong magnetic order, or give one to a crystal that really has none.", "With a U, an order of the d orbitals can distort a crystal far more than it really does."], "caution": "The crystal's structure or ground state is in some doubt; see the notes after the results.", "structure": {"cell": {"a": 12.831, "b": 7.97, "c": 5.488}, "sites": [["Pb", "4a", 0.122, 0.0035, 0], ["Co", "4a", 0.0964, 0.6965, 0.4948], ["Se", "4a", 0.0728, 0.2957, 0.4953], ["Se", "4a", 0.2092, 0.4918, 0.9939], ["O", "4a", 0.0106, 0.193, 0.7334], ["O", "4a", 0.0118, 0.1949, 0.2535], ["O", "4a", 0.0128, 0.481, 0.4954], ["O", "4a", 0.1604, 0.9383, 0.4903], ["O", "4a", 0.2114, 0.6247, 0.2367], ["O", "4a", 0.2108, 0.625, 0.7502]], "relaxed_in": "r²SCAN+U (U = 2.3 eV on Co)", "starting_structure": "a measured one from the Crystallography Open Database"}, "ground_state": {"method": "r²SCAN+U", "program": "dft", "energy_above_hull_meV_per_atom": 0, "magnetic_order": "antiferromagnetic"}, "notes_on_the_results": {"notes": ["The anisotropy is not settled, since the spins' response to spin–orbit coupling comes out unstable. An unstable response may be the method's fault, or the calculated collinear order may be no minimum.", "The remaining notes are on the crystal's structure and ground state.", "The crystal's relaxation began in space group Pnma with 40 atoms in the primitive cell, and didn't keep that symmetry.", "The ground state's band edges weren't searched for again with spin–orbit coupling, so its gap with that may be too wide."]}, "run_times": {"this_calculation": ["r²SCAN single point with force-theorem magnetic anisotropy, stopped by an error, 3 runs (40 atoms, 30 k-points, spin-polarised): 17 to 18 min each on 16 vCPUs (Intel Xeon), summing to 52 min."]}}